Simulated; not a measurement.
{"formula": "TiOBr", "space_group": "Pmmn", "property": "an insulator's band gap by Slater's half-occupation idea, a semilocal stand-in for GW", "method": {"name": "the DFT-1/2 method, starting from the crystal as relaxed in r²SCAN+U+rVV10 (U = 1.4 eV on Ti)", "program": "VASP 6.6.1; Quantum ESPRESSO 7.5 for the free atoms' tabulated potentials", "in_general": "Ferreira, Marques and Teles's method (2008) adds to PBEsol the change in an atom's potential on losing half an electron, cut off to give the widest gap. It is self-consistent, without spin–orbit coupling. Against Tran and Blaha's measured gaps (2017), ours average 0.3 eV too wide for 32 semiconductors (at worst 1.0), and too narrow for five wide-gap oxides (0.5), seven wide-gap halides (1.0), and copper(I) oxide and halides (0.9). Quantum ESPRESSO's atomic code gives that change in the potential, and VASP the levels. Our own scripts trim the change, add it to the PAW data, choose the shells and radii, and find the band edges.", "caveats": ["The method is poor for magnets. In our tests the gaps of Fe₂O₃, MnO and NiO lay 0.6, 1.6 and 3.3 eV under the measured ones, Cr₂O₃'s wasn't widened, and CoO's and EuO's stayed closed. Both spins have the same correction here, but Doumont, Tran and Blaha (2019) did little better on the first five with one that depends on the spin. It can also err the other way: ferromagnetic GdN got a least direct gap of 1.9 eV, for a measured optical gap of 0.9 (Trodahl et al., 2007)."]}, "notes": ["The method is poor for magnets. In our tests the gaps of Fe₂O₃, MnO and NiO lay 0.6, 1.6 and 3.3 eV under the measured ones, Cr₂O₃'s wasn't widened, and CoO's and EuO's stayed closed. Both spins have the same correction here, but Doumont, Tran and Blaha (2019) did little better on the first five with one that depends on the spin. It can also err the other way: ferromagnetic GdN got a least direct gap of 1.9 eV, for a measured optical gap of 0.9 (Trodahl et al., 2007)."], "structure": {"origin_choice": 2, "cell": {"a": 3.522, "b": 3.777, "c": 8.505}, "sites": [["Ti", "2a", 0.25, 0.25, 0.1106], ["O", "2b", 0.25, 0.75, 0.0495], ["Br", "2b", 0.25, 0.75, 0.6706]], "relaxed_in": "r²SCAN+U+rVV10 (U = 1.4 eV on Ti)", "starting_structure": "a measured one from the Crystallography Open Database"}, "values": {"band_gap_in_PBEsol-1/2_in_eV": null, "excess_of_the_least_direct_gap_over_the_band_gap_in_PBEsol-1/2_in_eV": null}, "notes_on_the_results": {"notes": ["Band gap in PBEsol-1/2, by VASP, on the structure and in the magnetic order that r²SCAN+U+rVV10 gave: not settled, since it ended without a gap, and its open shell may be in other orbitals than the ground state's: it began from free atoms.", "Moments within atomic spheres in PBEsol-1/2: Ti 0.57 μB (r²SCAN+U+rVV10 has 0.68)."]}, "run_times": {"this_calculation": ["VASP, PBEsol-1/2 ground state and band-edge search, with the coarser runs that choose the correction (12 atoms, 40 k-points, spin-polarised): 34 min on 16 vCPUs (AMD EPYC)."]}}